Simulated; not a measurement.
{"formula": "HfZrTiNi2Pd2As4", "space_group": "Pm", "property": "band gap", "method": {"name": "HSE06, without phonons or spin–orbit coupling, but for the values that name the coupling", "program": "dft", "known_error": "In our tests HSE06 closed several narrow gaps, of up to 0.3 eV, and an optical one of 0.75 eV. A zero can also be false where the real crystal has a lower symmetry."}, "structure": {"cell": {"a": 6.413, "b": 3.801, "c": 7.486, "beta": 91.33}, "sites": [["Hf", "1a", 0, 0, 0], ["Zr", "1b", 0.0735, 0.5, 0.3805], ["Ti", "1a", 0.5042, 0, 0.8843], ["Ni", "1b", 0.1666, 0.5, 0.7526], ["Ni", "1b", 0.6865, 0.5, 0.1293], ["Pd", "1a", 0.3888, 0, 0.2675], ["Pd", "1a", 0.8994, 0, 0.6287], ["As", "1a", 0.3064, 0, 0.5939], ["As", "1a", 0.777, 0, 0.3044], ["As", "1b", 0.2997, 0.5, 0.0526], ["As", "1b", 0.7663, 0.5, 0.8176]], "relaxed_in": "r²SCAN", "starting_structure": "a calculated one from the Open Quantum Materials Database"}, "values": {"band_gap_eV": 0.0, "band_gap_with_spin_orbit_eV": 0.0}, "ground_state": {"method": "r²SCAN", "program": "dft", "energy_above_hull_meV_per_atom": 21, "band_gap_eV": 0.0, "band_gap_with_spin_orbit_eV": 0.0, "magnetic_order": "none"}, "notes_on_the_results": {"notes": ["The valence and conduction bands overlap, by at least 0.32 eV.", "When HSE06 is made self-consistent with spin–orbit coupling, any gap is still under 0.05 eV."]}, "run_times": {"this_property": ["HSE06 single point with band energies (11 atoms, 105 k-points, bands at 12 k-points): 84 s on 16 vCPUs (Intel Xeon).", "HSE06+SOC single point with band energies (11 atoms, 105 k-points, bands at 3 k-points): 11 min on 32 vCPUs (Intel Xeon).", "Together these used 6.0 vCPU-hours."]}}